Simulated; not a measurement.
{"formula": "HfZrTa4", "space_group": "F-43m", "property": "relaxed structure and formation energy", "method": {"name": "r²SCAN", "program": "dft", "known_error": "On alloys and other crystals with few anions or none in our tests, it missed measured formation enthalpies by 0.05 eV per atom and volumes by 1.5% on average. Its competing phases and elements may have used any of our builds. Put on one zero, their energies agreed within 0.13 meV per atom in nine of ten, but about one magnetic run in fifty ended in another state."}, "notes": ["A learned potential took the relaxation's first steps, and DFT finished it. No distortion of lower symmetry was looked for, except any that an order of spins or orbitals brings, so the crystal may be unstable against one.", "The values with spin–orbit coupling rest on a further run, with no atom moved and the spins started along c. All the others leave it out.", "The hull is built from a list of measured and predicted phases of these elements, in the same method. Most of those were relaxed by a learned potential and then loosely by DFT, which in a few left the potential's cell as it was.", "In our tests the cohesive energies of 22 transition metals missed by 0.4 eV per atom on average, and a compound carries its elements' errors in proportion.", "The states at the Fermi level are averaged over about 0.1 eV.", "The formation energy is relative to hcp Hf, ω-Zr (lower in r²SCAN than its usual form) and bcc Ta."], "caution": "Some of these results are doubtful; see the notes after them.", "values": {"formation_energy_eV_per_atom": 0.093, "energy_above_hull_meV_per_atom": 108, "cohesive_energy_eV_per_atom": 7.22, "band_gap_eV": 0.0, "states_at_fermi_level_per_eV_per_atom": 1.89, "unenhanced_sommerfeld_coefficient_mJ_per_K2_per_mol_of_atoms": 4.46, "density_g_per_cm3": 13.7, "volume_Å3_per_atom": 20.07, "magnetic_order": "ferromagnetic", "kind_of_order_is_decided_in_this_method": true, "net_moment_μB_per_formula_unit": 1.86, "formation_energy_with_spin_orbit_eV_per_atom": 0.089, "band_gap_with_spin_orbit_eV": 0.0, "states_at_fermi_level_with_spin_orbit_per_eV_per_atom": 1.94, "dimensions_of_bonding": 3, "is_polar": false, "nearest_neighbours_Å": {"Ta–Ta": 2.77, "Hf–Ta": 3.25, "Zr–Ta": 3.25}, "neighbours": {"Hf": "12 Ta at 3.25 Å and 4 Zr at 3.39 Å", "Zr": "12 Ta at 3.25 Å and 4 Hf at 3.39 Å", "Ta": "6 Ta at 2.77 Å, 3 Hf at 3.25 Å and 3 Zr at 3.25 Å [icosahedron]"}, "lowest_mixture_of_other_formulas": [{"formula": "Ta", "space_group": "P-42_1m", "share_of_atoms": 0.667, "formation_energy_eV_per_atom": -0.01, "lies_below_the_elements_reference": true, "structure_is_from": "the Materials Project"}, {"formula": "HfZr2", "space_group": "P6/mmm", "share_of_atoms": 0.25, "formation_energy_eV_per_atom": -0.03, "structure_is_from": "OQMD"}, {"formula": "Hf", "share_of_atoms": 0.083}], "energy_above_that_mixture_meV_per_atom": 108}, "structure": {"cell": {"a": 7.838}, "sites": [["Hf", "4a", 0, 0, 0], ["Zr", "4c", 0.25, 0.25, 0.25], ["Ta", "16e", 0.625, 0.625, 0.625]], "relaxed_in": "r²SCAN", "before_relaxation": {"source": "a calculated one from the Alexandria database", "space_group": "F-43m", "cell": {"a": 7.852}, "sites": [["Hf", "4a", 0, 0, 0], ["Zr", "4c", 0.25, 0.25, 0.25], ["Ta", "16e", 0.6251, 0.6251, 0.6251]]}}, "notes_on_the_results": {"notes": ["Another structure of this formula, one from our own calculations in space group P-3m1, lies 34 meV per atom below the crystal. That structure has a formation energy of 0.059 eV per atom and 19.9 Å³ per atom, and is listed with 12 atoms in its primitive cell. On its own mesh of k-points, that structure's gap is zero in r²SCAN.", "DFT often gives a metal weak moments that the real one lacks, so this one's may not be real."]}, "run_times": {"relaxation_and_ground_state": ["The learned potential PET-MAD, first guess at the structure, which DFT may not use (6 atoms): 14 s on 4 vCPUs (Intel Xeon).", "r²SCAN single point, 8 runs (6 atoms): from 6 s (7×7×7 k-mesh, light settings) to 18 s (7×7×7 k-mesh, spin-polarised, light settings) on 4 vCPUs (AMD EPYC), summing to 1.7 min.", "r²SCAN single point, 2 runs (24 atoms, 108 k-points, spin-polarised, light settings): 25 s each on 16 vCPUs (AMD EPYC).", "r²SCAN relaxation (6 atoms, 7×7×7 k-mesh, spin-polarised, 5 steps): 28 s on 4 vCPUs (AMD EPYC).", "r²SCAN single point, 4 runs (spin-polarised, light settings): from 27 s (12 atoms, 256 k-points) to 4.8 min (24 atoms, 108 k-points) on 16 vCPUs (AMD EPYC), summing to 6.8 min.", "r²SCAN single point with band energies (6 atoms, 9×9×9 k-mesh, bands at 72 k-points, spin-polarised): 40 s on 4 vCPUs (AMD EPYC).", "r²SCAN single point with density of states (6 atoms, 6×6×6 k-mesh, 12×12×12 k-mesh for the density of states, spin-polarised): 19 s on 4 vCPUs (AMD EPYC).", "r²SCAN+SOC single point with density of states (6 atoms, 6×6×6 k-mesh, 12×12×12 k-mesh for the density of states): 56 s on 16 vCPUs (AMD EPYC).", "Together these used 2.5 vCPU-hours."]}}